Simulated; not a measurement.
{"formula": "V6C5", "space_group": "P3_112", "property": "a calculation that gave no result", "of": {"calculation": "the vibrations' shifts with pressure"}, "method": {"name": "the vibrations' shifts with pressure, for the crystal as relaxed in r²SCAN", "program": "dft"}, "caution": "The crystal's structure or ground state is in some doubt; see the notes after the results.", "structure": {"cell": {"a": 5.083, "c": 14.3}, "sites": [["V", "6c", 0.1357, 0.2475, 0.4094], ["V", "6c", 0.1108, 0.5843, 0.251], ["V", "6c", 0.4718, 0.2223, 0.2518], ["C", "3a", 0.1078, 0.8922, "1/3"], ["C", "3a", 0.4439, 0.5561, "1/3"], ["C", "3a", 0.7798, 0.2202, "1/3"], ["C", "3b", 0.446, 0.554, "5/6"], ["C", "3b", 0.7797, 0.2203, "5/6"]], "relaxed_in": "r²SCAN", "starting_structure": "a measured one from the Crystallography Open Database"}, "ground_state": {"method": "r²SCAN", "program": "dft", "energy_above_hull_meV_per_atom": 0, "magnetic_order": "none"}, "notes_on_the_results": {"notes": ["It was stopped before it finished.", "The remaining notes are on the crystal's structure and ground state.", "Learned potentials relaxed some other structures of this formula and put them higher, and DFT didn't calculate them, so one may still be lower."]}, "run_times": {"this_calculation": ["r²SCAN relaxation in a fixed cell, 5 runs (33 atoms, 324 k-points): from 95 s (2 steps) to 3.0 min (5 steps) on 16 vCPUs, summing to 11 min.", "r²SCAN DFPT Γ-point phonons with their ground state, unfinished (33 atoms, 324 k-points): 5.0 h on 16 vCPUs (AMD EPYC).", "Together these used 83 vCPU-hours."]}}